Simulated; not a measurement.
{"formula": "Mg3Si2O5(OH)4", "space_group": "P31m", "property": "band gap", "method": {"name": "HSE06, without phonons or spin–orbit coupling, but for the values that name the coupling", "program": "dft"}, "values": {"band_gap_eV": 6.28, "gap_type": "direct", "valence_top_at": "Γ", "conduction_bottom_at": "Γ", "least_direct_gap_eV": 6.28, "band_gap_with_spin_orbit_eV": 6.27}, "structure": {"cell": {"a": 5.302, "c": 7.216}, "sites": [["Mg", "3c", 0.3316, 0, 0], ["H", "1a", 0, 0, 0.2891], ["H", "3c", 0.6527, 0, 0.7329], ["Si", "2b", "1/3", "2/3", 0.3837], ["O", "1a", 0, 0, 0.1562], ["O", "2b", "1/3", "2/3", 0.1629], ["O", "3c", 0.5076, 0, 0.4675], ["O", "3c", 0.6656, 0, 0.8657]], "relaxed_in": "r²SCAN+rVV10", "starting_structure": "a measured one from the Crystallography Open Database"}, "ground_state": {"method": "r²SCAN+rVV10", "program": "dft", "energy_above_hull_meV_per_atom": 0, "band_gap_eV": 4.98, "magnetic_order": "none"}, "notes_on_the_results": {"notes": ["The valence bands are as high at A, to within 0.01 eV.", "The gap with spin–orbit coupling is HSE06's, less the 0.01 eV that the coupling takes from the gap in r²SCAN on this structure."], "on_the_method": {"known_error": "In our tests on 19 crystals other than halides to which it gave over 6 eV, HSE06 missed the measured gap, mostly an edge of absorption, by 0.65 eV on average, and was usually too narrow."}}, "run_times": {"this_property": ["HSE06 single point with band energies (18 atoms, 48 k-points, bands at 2 k-points): 21 s on 16 vCPUs (AMD EPYC).", "r²SCAN single point, 2 runs (18 atoms): 12 s (81 k-points) and 12 s (245 k-points) on 4 vCPUs (AMD EPYC).", "r²SCAN single point with band energies, 2 runs (18 atoms, 81 k-points): 8 s (bands at 6 k-points) and 14 s (bands at 51 k-points) on 4 vCPUs (AMD EPYC).", "r²SCAN+SOC single point with band energies (18 atoms, 81 k-points, with a search for the band edges over many further k-points): 21 s on 16 vCPUs (AMD EPYC).", "Together these used 14 vCPU-minutes.", "Of these, the runs added for a study of the band edges with spin–orbit coupling (methods run: r²SCAN, r²SCAN+SOC) used 8.7 vCPU-minutes.", "A calculation may also rest on runs that weren't added for it."]}}